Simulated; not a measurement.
{"formula": "CsCuPS3", "space_group": "P2_1/c", "property": "effective masses", "method": {"name": "r²SCAN+rVV10 without spin–orbit coupling or phonons, as the bare bands' conductivity masses, averaged over each edge's carriers at 300 K", "program": "The DFT code and BoltzTraP2 26.3.1", "known_error": "We have no test on bands as narrow as its holes', whose masses depend strongly on the functional, and whose real carriers often hop as small polarons, while in our tests the electrons' masses of 12 semiconductors were 8% off HSE06's."}, "notes": ["A carrier's mass is the harmonic mean over directions.", "The distance to the next band is the least at one k-point, among the states within 0.1 eV of the edge.", "Coordinates of k are in the reciprocal axes of the conventional cell.", "The remaining notes are on the crystal's structure and ground state.", "r²SCAN+rVV10 puts Cu's and Ag's filled d levels too high, so such a compound's gap is typically 0.6 to 1.1 eV too narrow, and can close."], "structure": {"cell": {"a": 9.46, "b": 12.731, "c": 10.28, "beta": 103.78}, "sites": [["Cs", "4e", 0.1148, 0.1824, 0.1216], ["Cs", "4e", 0.3639, 0.6532, 0.8306], ["Cu", "4e", 0.0475, 0.0473, 0.4032], ["Cu", "4e", 0.4778, 0.5994, 0.4595], ["P", "4e", 0.217, 0.0375, 0.8351], ["P", "4e", 0.2858, 0.5424, 0.164], ["S", "4e", 0.0047, 0.0759, 0.7611], ["S", "4e", 0.1381, 0.6602, 0.1079], ["S", "4e", 0.2503, 0.572, 0.4832], ["S", "4e", 0.2776, 0.0686, 0.5192], ["S", "4e", 0.342, 0.169, 0.8829], ["S", "4e", 0.4917, 0.5937, 0.242]], "relaxed_in": "r²SCAN+rVV10", "starting_structure": "a calculated one from the Materials Project"}, "values": {"electron_mass_mₑ": 1.3, "electron_masses_by_direction_mₑ": {"at 15° from [101]": 0.69, "along b": 1.8, "at 10° from [10−1]": 2.7}, "electron_density_of_states_mass_mₑ": 2.1, "effective_density_of_conduction_states_at_300_K_per_cm3": 7.6e+19, "conduction_bottom_at": "near k = (0.17, 0, −0.33)", "distance_to_the_next_conduction_band_eV": 0.01, "hole_mass_mₑ": 3.5, "hole_masses_by_direction_mₑ": {"at 20° from the normal to the ab plane": 1.8, "along b": 6.9, "at 20° from a": 7.2}, "hole_density_of_states_mass_mₑ": 3.3, "effective_density_of_valence_states_at_300_K_per_cm3": 1.5e+20, "valence_top_at": "Γ", "distance_to_the_next_valence_band_eV": 0.0}, "ground_state": {"method": "r²SCAN+rVV10", "program": "dft", "energy_above_hull_meV_per_atom": 0, "magnetic_order": "none"}, "run_times": {"this_property": ["r²SCAN+rVV10 single point with band energies, 7 runs (48 atoms, 8 k-points): from 12 s (bands at 1 k-point) to 3.2 min (bands at 320 k-points) on 16 vCPUs (AMD EPYC), summing to 12 min.", "BoltzTraP2, band interpolation and Boltzmann transport (48 atoms, 16 bands, 559 irreducible k-points): 9 s on 4 vCPUs (Intel Xeon).", "Together these used 3.3 vCPU-hours."]}}